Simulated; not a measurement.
{"material": "NbB on Ga₂AsSb(110)", "family": "metallic compounds on III–V and II–VI semiconductors", "design": {"semiconductor": "Ga2AsSb", "face": "(110)", "contact": "NbB"}, "name": "NbB on Ga₂AsSb(110)", "semiconductor": "Ga2AsSb", "semiconductor_face": "(110)", "contact": "NbB", "contact_structure": "relaxed from COD 1511254", "contact_space_group": "Cmcm", "spin": "none, so any magnetic order is left out", "terminating_element": null, "segregated_element": null, "method": "Periodic cells of alternating semiconductor and contact, each with two interfaces and its own orientation of the contact, which takes the strain. The learned potential PET-MAD chose each cell's endings and arrangement. Our DFT code then relaxed all but the semiconductor's middle in r²SCAN (PAW, 480 eV). A barrier joins r²SCAN's Fermi level to the bulk's HSE06 band edges through the electrostatic potential in that middle, with spin–orbit coupling in the valence edge. It and the interface energy are means of the cell's two interfaces. The interface energy is against the bulk semiconductor and the strained contact, whose strain energy is the learned potential's, at the chemical potentials given, which are in the middle of any range that is left free, and against the pure element for any added atoms. That with no reservoir has each cell at the potentials that favour it least, of those that the two crystals allow with the difference between the two mixed elements held as given. A relaxation has settled once its forces are under 0.12 eV/Å and the next step promises under 0.03 eV, or once they are under 0.35 eV/Å and two steps have gained under 0.03 eV.", "check_against_measurements": {"summary": "This method failed its comparison with measurements on such contacts. Against 47 published barriers of cleanly laid contacts on III–V crystals, nearly all pure metals and two on an antimony-covered face, it was 0.30 eV off (root mean square), and 0.19 eV too low on average. The difference between two contacts on one crystal was 0.22 eV off, which is worse than the 0.17 eV of predicting none, though the difference between two semiconductors under one metal did beat that. These compounds, the ordered alloys and interface energies are unchecked. So these values are this method's, and aren't known to be a real contact's.", "properties": {}}, "notes": ["with one cell, the barrier is that of the arrangement found, and another search could give a different one", "arsenic's chemical potential is against its layers as r²SCAN relaxed them, which lie much further apart than in grey arsenic", "every interface is clean and at 0 K; the search lets the outer 3 to 4 Å of each crystal mix, which for a reactive metal can take up most or all of the contact, as that may be only 11 Å thick", "the search is short and can miss the lowest arrangement, and the barriers have no image lowering or band bending", "the k-mesh is shifted to leave out the zone's centre, so states at a band's very edge aren't sampled; a negative barrier means that the Fermi level lies in the band, and its size is rough", "VASP supplied the band edges' small steps from the k-mesh to the true extrema, and the spin–orbit shift", "the two mixed elements' chemical potentials differ as the energies of formation of GaAs and GaSb do, or as nearly as the contact allows", "Ga₂AsSb is an ordered crystal, which stands for the alloy with equal parts", "a parent compound's calculated gap is 0.2 to 0.4 eV too narrow, so this crystal's is probably narrower than the real alloy's"], "caution": "Some of these results are doubtful; see the notes after them.", "electron_barrier_eV": 0.06, "hole_barrier_eV": 0.36, "hse06_band_gap_eV": 0.41, "interface_energy_J_per_m2": 1.44, "interface_energy_with_no_reservoir_J_per_m2": 1.48, "values_are": "means over the cells", "cells_without_a_result": 0, "barrier_standard_error_eV": 0.14, "barrier_standard_error_is": "from the 0.14 eV by which such a contact's cells usually scatter", "chemical_potentials_against_the_elements_eV": {"Ga": -0.2, "As": -0.63, "Sb": -0.2, "Nb": -0.85, "B": -0.85}, "cells": [{"contact_face": "(010)", "contact_strains_percent": [3.4, 1.5], "area_angstrom2": 98.6, "formula": "As24B54Ga54Nb54Sb28", "electron_barrier_eV": 0.06, "hole_barrier_eV": 0.36, "interface_energy_J_per_m2": 1.44, "k_mesh": [4, 4, 1], "largest_force_eV_per_angstrom": 0.064, "relaxation_settled": true, "thickest_mixed_layer_angstrom": 0.0, "contact_atoms": 108, "contact_atoms_over_3.6_angstrom_from_the_semiconductors": 72, "structure_from_the_learned_potential": {"lattice_angstrom": [[8.351, 5.905, 0.0], [-8.351, 5.905, 0.0], [0.465, 5.222, 40.389]], "species": ["Nb", "Nb", "Nb", "Nb", "Nb", "Nb", "Nb", "Nb", "Nb", "B", "B", "B", "B", "B", "B", "B", "B", "B", "B", "B", "B", "B", "B", "B", "B", "B", "B", "Nb", "Nb", "Nb", "Nb", "Nb", "Nb", "Nb", "Nb", "Nb", "Ga", "Ga", "Ga", "Ga", "Ga", "Sb", "Sb", "Sb", "Sb", "Ga", "As", "As", "As", "As", "Ga", "Ga", "Ga", "Ga", "Ga", "Ga", "Sb", "Ga", "Sb", "Sb", "Sb", "As", "Ga", "As", "Ga", "As", "Ga", "As", "Ga", "Ga", "Sb", "Ga", "Sb", "Ga", "Sb", "Ga", "Sb", "As", "Ga", "As", "Ga", "As", "Ga", "As", "Ga", "Ga", "Sb", "Ga", "Sb", "Ga", "Sb", "Ga", "Sb", "As", "Ga", "As", "Ga", "As", "Ga", "As", "Ga", "Ga", "Sb", "Ga", "Sb", "Ga", "Sb", "Ga", "Sb", "As", "As", "As", "As", "Ga", "Ga", "Ga", "Ga", "Ga", "Ga", "Sb", "Ga", "Sb", "Ga", "Sb", "Sb", "Ga", "Ga", "Ga", "As", "As", "As", "As", "Ga", "Sb", "Sb", "Sb", "Ga", "Sb", "Ga", "Ga", "Ga", "Ga", "Nb", "Nb", "Nb", "Nb", "Nb", "Nb", "Nb", "Nb", "Nb", "B", "B", "B", "B", "B", "B", "B", "B", "B", "B", "B", "B", "B", "B", "B", "B", "B", "B", "Nb", "Nb", "Nb", "Nb", "Nb", "Nb", "Nb", "Nb", "Nb", "Nb", "Nb", "Nb", "Nb", "Nb", "Nb", "Nb", "Nb", "Nb", "B", "B", "B", "B", "B", "B", "B", "B", "B", "B", "B", "B", "B", "B", "B", "B", "B", "B", "Nb", "Nb", "Nb", "Nb", "Nb", "Nb", "Nb", "Nb", "Nb"], "cartesian_positions_angstrom": [[-3.383, 6.917, -16.091], [-0.6, 8.889, -16.081], [-6.17, 4.955, -16.078], [4.043, 8.233, -16.076], [1.251, 6.265, -16.078], [0.328, 1.669, -16.069], [3.116, 3.64, -16.067], [-1.522, 4.291, -16.063], [5.892, 5.607, -16.059], [1.709, 8.559, -15.334], [-5.695, 7.247, -15.332], [3.567, 5.935, -15.331], [-2.925, 9.208, -15.329], [-3.843, 4.62, -15.327], [-1.059, 6.592, -15.327], [0.802, 3.976, -15.318], [-0.138, 11.187, -15.308], [-1.994, 1.992, -15.3], [-1.987, 7.896, -14.431], [2.635, 7.253, -14.425], [1.737, 2.662, -14.427], [-4.768, 5.936, -14.393], [0.786, 9.871, -14.385], [7.282, 6.588, -14.376], [4.495, 4.614, -14.375], [-0.133, 5.287, -14.376], [-2.908, 3.299, -14.354], [3.106, 9.534, -13.589], [-1.546, 10.164, -13.574], [-2.464, 5.618, -13.569], [-0.551, 2.988, -13.57], [4.899, 6.912, -13.56], [-7.061, 6.268, -13.554], [-4.271, 8.194, -13.557], [2.18, 5.0, -13.55], [0.327, 7.591, -13.54], [-2.923, 3.356, -12.012], [0.78, 9.971, -11.962], [4.47, 4.64, -11.944], [-0.168, 5.253, -11.902], [-4.72, 5.653, -11.811], [1.815, 2.628, -11.828], [7.22, 6.547, -11.752], [-1.986, 7.849, -11.713], [2.575, 7.38, -11.609], [-2.181, 3.267, -9.551], [-0.056, 4.606, -9.383], [0.103, 10.181, -9.399], [4.266, 4.416, -9.385], [-4.299, 4.642, -9.354], [2.053, 3.256, -9.282], [-2.033, 8.915, -9.278], [2.205, 8.889, -9.279], [-0.011, 11.69, -7.36], [4.266, 5.805, -7.307], [-0.012, 5.833, -7.259], [6.282, 7.458, -7.459], [-4.252, 5.848, -7.238], [-6.321, 7.422, -7.334], [2.143, 7.301, -7.251], [-2.117, 7.337, -7.244], [-4.176, 4.429, -5.22], [2.088, 8.96, -5.22], [0.0, 10.334, -5.22], [-2.088, 8.96, -5.22], [0.0, 4.429, -5.22], [-2.088, 3.055, -5.22], [4.176, 4.429, -5.22], [2.088, 3.055, -5.22], [-4.176, 5.803, -3.132], [2.088, 7.381, -3.132], [0.0, 11.708, -3.132], [-2.088, 7.381, -3.132], [0.0, 5.803, -3.132], [6.264, 7.381, -3.132], [4.176, 5.803, -3.132], [-6.264, 7.381, -3.132], [-4.176, 4.429, -1.044], [2.088, 8.96, -1.044], [0.0, 10.334, -1.044], [-2.088, 8.96, -1.044], [0.0, 4.429, -1.044], [-2.088, 3.055, -1.044], [4.176, 4.429, -1.044], [2.088, 3.055, -1.044], [-4.176, 5.803, 1.044], [2.088, 7.381, 1.044], [0.0, 11.708, 1.044], [-2.088, 7.381, 1.044], [0.0, 5.803, 1.044], [6.264, 7.381, 1.044], [4.176, 5.803, 1.044], [-6.264, 7.381, 1.044], [-4.176, 4.429, 3.132], [2.088, 8.96, 3.132], [0.0, 10.334, 3.132], [-2.088, 8.96, 3.132], [0.0, 4.429, 3.132], [-2.088, 3.055, 3.132], [4.176, 4.429, 3.132], [2.088, 3.055, 3.132], [-4.176, 5.803, 5.22], [2.088, 7.381, 5.22], [0.0, 11.708, 5.22], [-2.088, 7.381, 5.22], [0.0, 5.803, 5.22], [6.264, 7.381, 5.22], [4.176, 5.803, 5.22], [-6.264, 7.381, 5.22], [-0.008, 10.306, 7.28], [-4.19, 4.406, 7.283], [0.02, 4.428, 7.302], [4.172, 4.451, 7.331], [2.1, 3.074, 7.279], [-2.094, 3.07, 7.297], [-2.099, 8.96, 7.302], [2.089, 8.905, 7.374], [-0.084, 11.742, 9.288], [-4.198, 5.819, 9.319], [-6.3, 7.332, 9.298], [0.08, 5.79, 9.394], [-2.042, 7.29, 9.327], [4.17, 5.783, 9.473], [6.207, 7.422, 9.406], [2.097, 7.434, 9.6], [2.132, 2.984, 11.346], [-2.131, 3.251, 11.357], [-1.974, 8.873, 11.357], [-0.137, 10.542, 11.418], [-4.232, 4.611, 11.464], [0.086, 4.399, 11.475], [4.27, 4.248, 11.489], [1.987, 9.192, 11.655], [-1.596, 7.352, 13.682], [2.184, 1.903, 13.781], [3.05, 6.504, 13.832], [-0.546, 11.515, 13.864], [-2.357, 2.595, 13.9], [-4.34, 5.223, 13.982], [0.294, 4.605, 14.028], [4.953, 4.03, 14.044], [1.257, 9.228, 14.097], [-3.848, 7.566, 15.619], [-1.997, 4.971, 15.63], [5.471, 6.242, 15.632], [-0.095, 2.263, 15.638], [0.723, 6.882, 15.642], [3.63, 8.869, 15.65], [-6.639, 5.594, 15.651], [2.628, 4.227, 15.655], [-1.07, 9.51, 15.668], [1.27, 9.178, 16.429], [0.319, 4.586, 16.456], [-4.309, 5.261, 16.456], [3.106, 6.559, 16.454], [4.963, 3.94, 16.463], [7.76, 5.908, 16.476], [-1.542, 7.225, 16.507], [-2.436, 2.636, 16.506], [2.191, 1.964, 16.511], [2.184, 7.869, 17.379], [4.04, 5.253, 17.385], [-3.372, 3.948, 17.4], [-5.232, 6.564, 17.408], [0.334, 10.497, 17.406], [-0.608, 5.906, 17.412], [1.252, 3.274, 17.412], [-1.516, 1.312, 17.412], [-2.465, 8.531, 17.415], [1.718, 5.578, 18.142], [-5.696, 4.262, 18.145], [-1.058, 3.612, 18.15], [4.506, 7.545, 18.148], [-0.13, 8.204, 18.157], [-2.923, 6.237, 18.161], [6.36, 4.925, 18.16], [3.579, 2.955, 18.164], [0.796, 0.983, 18.173], [2.187, 7.876, 19.981], [-0.598, 5.909, 19.991], [-3.381, 3.939, 19.988], [0.332, 10.498, 19.989], [-2.452, 8.533, 19.995], [-5.237, 6.562, 19.994], [-1.524, 1.315, 19.991], [4.04, 5.252, 19.985], [1.259, 3.284, 19.993], [-0.133, 8.202, 20.722], [-2.915, 6.235, 20.724], [-5.701, 4.264, 20.717], [6.362, 4.922, 20.719], [3.579, 2.956, 20.721], [0.795, 0.985, 20.722], [4.506, 7.548, 20.715], [1.722, 5.579, 20.718], [-1.061, 3.612, 20.72], [0.795, 6.892, 21.749], [-1.99, 4.923, 21.753], [3.577, 8.859, 21.747], [-1.06, 9.515, 21.753], [-3.844, 7.547, 21.752], [-6.629, 5.577, 21.749], [5.433, 6.234, 21.745], [2.651, 4.269, 21.749], [-0.134, 2.3, 21.75], [-1.524, 7.22, 22.489], [-4.311, 5.251, 22.481], [1.259, 9.187, 22.482], [4.971, 3.939, 22.482], [2.186, 1.973, 22.478], [7.753, 5.906, 22.478], [3.115, 6.564, 22.478], [0.329, 4.597, 22.484], [-2.454, 2.627, 22.478]]}, "structure_relaxed_in_r2scan": {"lattice_angstrom": [[8.351, 5.905, 0.0], [-8.351, 5.905, 0.0], [0.455, 5.237, 40.369]], "species": ["Nb", "Nb", "Nb", "Nb", "Nb", "Nb", "Nb", "Nb", "Nb", "B", "B", "B", "B", "B", "B", "B", "B", "B", "B", "B", "B", "B", "B", "B", "B", "B", "B", "Nb", "Nb", "Nb", "Nb", "Nb", "Nb", "Nb", "Nb", "Nb", "Ga", "Ga", "Ga", "Ga", "Ga", "Sb", "Sb", "Sb", "Sb", "Ga", "As", "As", "As", "As", "Ga", "Ga", "Ga", "Ga", "Ga", "Ga", "Sb", "Ga", "Sb", "Sb", "Sb", "As", "Ga", "As", "Ga", "As", "Ga", "As", "Ga", "Ga", "Sb", "Ga", "Sb", "Ga", "Sb", "Ga", "Sb", "As", "Ga", "As", "Ga", "As", "Ga", "As", "Ga", "Ga", "Sb", "Ga", "Sb", "Ga", "Sb", "Ga", "Sb", "As", "Ga", "As", "Ga", "As", "Ga", "As", "Ga", "Ga", "Sb", "Ga", "Sb", "Ga", "Sb", "Ga", "Sb", "As", "As", "As", "As", "Ga", "Ga", "Ga", "Ga", "Ga", "Ga", "Sb", "Ga", "Sb", "Ga", "Sb", "Sb", "Ga", "Ga", "Ga", "As", "As", "As", "As", "Ga", "Sb", "Sb", "Sb", "Ga", "Sb", "Ga", "Ga", "Ga", "Ga", "Nb", "Nb", "Nb", "Nb", "Nb", "Nb", "Nb", "Nb", "Nb", "B", "B", "B", "B", "B", "B", "B", "B", "B", "B", "B", "B", "B", "B", "B", "B", "B", "B", "Nb", "Nb", "Nb", "Nb", "Nb", "Nb", "Nb", "Nb", "Nb", "Nb", "Nb", "Nb", "Nb", "Nb", "Nb", "Nb", "Nb", "Nb", "B", "B", "B", "B", "B", "B", "B", "B", "B", "B", "B", "B", "B", "B", "B", "B", "B", "B", "Nb", "Nb", "Nb", "Nb", "Nb", "Nb", "Nb", "Nb", "Nb"], "cartesian_positions_angstrom": [[-3.368, 6.883, -16.065], [-0.58, 8.873, -16.065], [-6.155, 4.925, -16.062], [4.057, 8.211, -16.064], [1.258, 6.232, -16.061], [0.349, 1.645, -16.066], [3.135, 3.62, -16.061], [-1.51, 4.267, -16.052], [5.899, 5.575, -16.057], [1.72, 8.532, -15.308], [-5.68, 7.219, -15.313], [3.582, 5.91, -15.309], [-2.908, 9.187, -15.311], [-3.832, 4.595, -15.29], [-1.042, 6.568, -15.295], [0.812, 3.947, -15.305], [-0.119, 11.164, -15.292], [-1.979, 1.967, -15.285], [-1.968, 7.876, -14.405], [2.642, 7.224, -14.398], [1.759, 2.639, -14.421], [-4.761, 5.906, -14.374], [0.81, 9.846, -14.381], [7.302, 6.56, -14.374], [4.509, 4.59, -14.382], [-0.127, 5.26, -14.37], [-2.901, 3.292, -14.356], [3.114, 9.492, -13.553], [-1.529, 10.146, -13.557], [-2.458, 5.602, -13.528], [-0.532, 2.939, -13.565], [4.924, 6.898, -13.552], [-7.05, 6.262, -13.533], [-4.259, 8.171, -13.538], [2.18, 4.969, -13.534], [0.341, 7.568, -13.507], [-2.816, 3.264, -11.951], [0.77, 10.015, -11.935], [4.515, 4.662, -11.936], [-0.198, 5.198, -11.884], [-4.734, 5.54, -11.748], [1.834, 2.577, -11.803], [7.174, 6.556, -11.68], [-1.987, 7.826, -11.707], [2.596, 7.375, -11.592], [-2.256, 3.293, -9.549], [-0.093, 4.612, -9.394], [0.125, 10.138, -9.403], [4.266, 4.393, -9.411], [-4.349, 4.688, -9.301], [2.015, 3.278, -9.274], [-2.021, 8.905, -9.266], [2.232, 8.874, -9.214], [-0.018, 11.695, -7.38], [4.284, 5.796, -7.312], [-0.017, 5.832, -7.262], [6.267, 7.482, -7.472], [-4.271, 5.893, -7.201], [-6.34, 7.443, -7.327], [2.148, 7.27, -7.219], [-2.114, 7.338, -7.235], [-4.176, 4.429, -5.22], [2.088, 8.96, -5.22], [0.0, 10.334, -5.22], [-2.088, 8.96, -5.22], [0.0, 4.429, -5.22], [-2.088, 3.055, -5.22], [4.176, 4.429, -5.22], [2.088, 3.055, -5.22], [-4.176, 5.803, -3.132], [2.088, 7.381, -3.132], [0.0, 11.708, -3.132], [-2.088, 7.381, -3.132], [0.0, 5.803, -3.132], [6.264, 7.381, -3.132], [4.176, 5.803, -3.132], [-6.264, 7.381, -3.132], [-4.176, 4.429, -1.044], [2.088, 8.96, -1.044], [0.0, 10.334, -1.044], [-2.088, 8.96, -1.044], [0.0, 4.429, -1.044], [-2.088, 3.055, -1.044], [4.176, 4.429, -1.044], [2.088, 3.055, -1.044], [-4.176, 5.803, 1.044], [2.088, 7.381, 1.044], [0.0, 11.708, 1.044], [-2.088, 7.381, 1.044], [0.0, 5.803, 1.044], [6.264, 7.381, 1.044], [4.176, 5.803, 1.044], [-6.264, 7.381, 1.044], [-4.176, 4.429, 3.132], [2.088, 8.96, 3.132], [0.0, 10.334, 3.132], [-2.088, 8.96, 3.132], [0.0, 4.429, 3.132], [-2.088, 3.055, 3.132], [4.176, 4.429, 3.132], [2.088, 3.055, 3.132], [-4.176, 5.803, 5.22], [2.088, 7.381, 5.22], [0.0, 11.708, 5.22], [-2.088, 7.381, 5.22], [0.0, 5.803, 5.22], [6.264, 7.381, 5.22], [4.176, 5.803, 5.22], [-6.264, 7.381, 5.22], [-0.007, 10.312, 7.277], [-4.203, 4.42, 7.284], [0.02, 4.422, 7.305], [4.171, 4.468, 7.351], [2.105, 3.082, 7.276], [-2.113, 3.086, 7.292], [-2.103, 8.975, 7.298], [2.09, 8.9, 7.383], [-0.099, 11.789, 9.255], [-4.201, 5.828, 9.331], [-6.296, 7.342, 9.29], [0.097, 5.78, 9.403], [-2.031, 7.266, 9.291], [4.169, 5.8, 9.52], [6.191, 7.453, 9.398], [2.081, 7.457, 9.624], [2.146, 2.974, 11.346], [-2.168, 3.268, 11.36], [-1.932, 8.855, 11.299], [-0.186, 10.602, 11.374], [-4.272, 4.615, 11.474], [0.085, 4.378, 11.5], [4.302, 4.201, 11.497], [1.906, 9.225, 11.648], [-1.58, 7.363, 13.683], [2.186, 1.908, 13.795], [2.999, 6.529, 13.771], [-0.563, 11.436, 13.834], [-2.347, 2.561, 13.888], [-4.383, 5.181, 13.971], [0.328, 4.654, 14.022], [4.932, 4.102, 14.021], [1.35, 9.158, 14.042], [-3.842, 7.556, 15.596], [-2.003, 4.957, 15.622], [5.468, 6.252, 15.62], [-0.09, 2.254, 15.624], [0.74, 6.884, 15.642], [3.636, 8.832, 15.653], [-6.641, 5.592, 15.618], [2.635, 4.229, 15.646], [-1.075, 9.485, 15.642], [1.266, 9.185, 16.442], [0.323, 4.577, 16.47], [-4.31, 5.248, 16.458], [3.117, 6.547, 16.462], [4.975, 3.928, 16.471], [7.758, 5.895, 16.462], [-1.542, 7.212, 16.486], [-2.426, 2.628, 16.51], [2.201, 1.958, 16.494], [2.189, 7.86, 17.374], [4.049, 5.246, 17.378], [-3.371, 3.935, 17.394], [-5.227, 6.555, 17.384], [0.336, 10.489, 17.378], [-0.602, 5.897, 17.398], [1.26, 3.268, 17.399], [-1.513, 1.303, 17.4], [-2.464, 8.52, 17.397], [1.715, 5.561, 18.146], [-5.694, 4.254, 18.14], [-1.05, 3.606, 18.15], [4.516, 7.538, 18.155], [-0.128, 8.199, 18.151], [-2.925, 6.22, 18.15], [6.364, 4.912, 18.151], [3.587, 2.954, 18.156], [0.799, 0.966, 18.154], [2.191, 7.866, 19.979], [-0.596, 5.899, 19.984], [-3.378, 3.93, 19.984], [0.333, 10.487, 19.982], [-2.45, 8.523, 19.987], [-5.235, 6.552, 19.984], [-1.521, 1.303, 19.987], [4.044, 5.24, 19.985], [1.264, 3.274, 19.984], [-0.13, 8.192, 20.715], [-2.914, 6.227, 20.718], [-5.697, 4.256, 20.714], [6.366, 4.911, 20.716], [3.582, 2.945, 20.716], [0.799, 0.974, 20.715], [4.51, 7.538, 20.713], [1.724, 5.57, 20.714], [-1.058, 3.601, 20.714], [0.798, 6.883, 21.742], [-1.988, 4.914, 21.746], [3.582, 8.849, 21.742], [-1.056, 9.505, 21.744], [-3.842, 7.537, 21.744], [-6.628, 5.569, 21.743], [5.438, 6.224, 21.744], [2.654, 4.258, 21.745], [-0.13, 2.29, 21.743], [-1.52, 7.211, 22.479], [-4.308, 5.241, 22.475], [1.262, 9.178, 22.474], [4.974, 3.927, 22.478], [2.189, 1.961, 22.473], [7.756, 5.896, 22.473], [3.118, 6.552, 22.471], [0.333, 4.586, 22.474], [-2.448, 2.617, 22.474]]}}], "notes_on_the_results": {"notes": ["at electron barriers under 0.19 eV the Fermi level is inside r²SCAN's own conduction band, whose electrons may hold the barrier up"]}, "run_times": ["structure search with the learned potential PET-MAD, 6 runs (164 to 221 atoms): 531 to 1,119 s each on 16 vCPUs (AMD EPYC, Intel Xeon).", "r²SCAN relaxation in our DFT code (214 atoms): 646 s on 60 vCPUs (Intel Xeon).", "r²SCAN single point in our DFT code (214 atoms): 642 s on 60 vCPUs (AMD EPYC)."]}